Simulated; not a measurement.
{"formula": "BaSrIn2Sn2", "space_group": "P6_3/mmc", "property": "plasma frequency and Fermi velocity", "method": {"name": "r²SCAN", "program": "The DFT code and BoltzTraP2 26.3.1", "known_error": "In our tests on 28 metals, its plasma frequencies missed the measured ones by 13% in the median and were mostly too high, most of all in the magnets Fe and FeSn, at 1.7 and 2.6 times the measured."}, "notes": ["BoltzTraP2 interpolated the bands from 2088 irreducible k-points. The sums over the Fermi surface are at 300 K, without spin–orbit coupling. The plasma frequency is Drude's, unscreened. All electrons are taken to have one mean free path λ, which isn't calculated. Correlations that make electrons heavier are left out."], "caution": "Some of these results are doubtful; see the notes after them.", "values": {"plasma_frequency_eV": 1.35, "rms_fermi_velocity_1e5_m_per_s": 4.48, "resistivity_times_mean_free_path_1e-16_ohm_m2": 130, "lowest_plasma_frequency_eV": 1.03, "highest_plasma_frequency_eV": 1.49, "resistivity_times_mean_free_path_along_best_axis_1e-16_ohm_m2": 109, "resistivity_times_mean_free_path_along_worst_axis_1e-16_ohm_m2": 206}, "structure": {"cell": {"a": 4.868, "c": 19.354}, "sites": [["Ba", "2a", 0, 0, 0], ["Sr", "2b", 0, 0, 0.25], ["In", "4f", "1/3", "2/3", 0.1621], ["Sn", "4f", "1/3", "2/3", 0.6158]], "relaxed_in": "r²SCAN", "starting_structure": "a calculated one from the Open Quantum Materials Database"}, "ground_state": {"method": "r²SCAN", "program": "dft", "energy_above_hull_meV_per_atom": 0, "magnetic_order": "none"}, "notes_on_the_results": {"notes": ["The plasma frequency is 1.49 eV in the ab plane and 1.03 along c, with a root mean square of 1.35. On their own k-mesh, these sums have 0.12 states per eV and atom at the Fermi level.", "The resistivity times λ is 109 × 10⁻¹⁶ Ω m² in the ab plane and 206 along c, with a harmonic mean of 130.", "In this method it has few carriers, whose number rests on a slight overlap of the bands, so these figures are only rough."]}, "run_times": {"this_property": ["r²SCAN single point with band energies (12 atoms, 128 k-points, bands at 28 k-points): 30 s on 4 vCPUs (AMD EPYC).", "r²SCAN single point with band energies, 10 runs (12 atoms, 128 k-points): from 12 s (bands at 300 k-points) to 77 s (bands at 2,088 k-points) on 16 vCPUs (AMD EPYC), summing to 5.0 min.", "BoltzTraP2, band interpolation and Boltzmann transport, 6 runs (12 atoms, 5 bands): from 2 s (28 irreducible k-points) to 32 s (2,088 irreducible k-points) on 4 vCPUs (AMD EPYC), summing to 50 s.", "Together these used 86 vCPU-minutes."]}}